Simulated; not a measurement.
{"formula": "NbNi4Au", "space_group": "F-43m", "property": "optical response and colour of a metal", "method": {"name": "r²SCAN", "program": "dft", "known_error": "In our tests on 21 metals, its reflectance near 633 nm missed the measured one by 4 percentage points in the median, but by 19 to 28 in copper, TiN and AuAl₂, and in an earlier test by 38 in VN."}, "notes": ["The spectrum is that of independent particles, without local fields or spin–orbit coupling. The free electrons' damping isn't calculated, but taken as 0.1 eV. The transitions between bands are smeared by 0.1 eV, and their lifetimes, which would smooth peaks and dips, are left out.", "A reflectance is a flat surface's at normal incidence, and the colour is that of its mirror reflection in daylight. They and ε are means over polarisations. The film is free-standing and has that mean ε, and the sunlight is AM1.5G. The sphere is far smaller than the wavelength, and a value for a range is a mean over photon energy. The dip is the lowest clear local minimum from 390 to 750 nm, and its place is only rough.", "The lowest plasmon is taken as the first energy at which ε₁ rises through zero with an ε₂ under 2, or under 5 if that zero is sharp."], "values": {"unscreened_plasma_energy_of_free_electrons_eV": 2.35, "lowest_plasmon_eV": null, "interband_onset_eV": null, "reflectance_percent": {"450 nm": 58, "550 nm": 57, "633 nm": 60, "650 nm": 62}, "permittivity_at_633_nm": {"ε1": -5.1, "ε2": 22}, "dip_in_reflectance": {"wavelength_nm": 580, "reflectance_percent": 55}, "interband_ε2": {"0.5 eV": 97, "0.75 eV": 90, "1 eV": 56, "1.25 eV": 62, "1.5 eV": 43, "2 eV": 21, "3 eV": 18, "5 eV": 6.5}, "plasmonic_quality_−ε1/ε2_at_633_nm": 0.23, "colour_CIELAB": {"L*": 80, "a*": 0, "b*": -2, "C*": 2}, "sunlight_absorbed_by_an_opaque_piece_percent": 35, "daylight_through_a_10_nm_film_percent": 18, "absorption_of_a_small_sphere_in_water_um2_per_um3": {"400 to 700 nm": 12, "700 to 1350 nm": 3.1}, "mean_interband_ε2_from_800_to_2500_nm": 69}, "structure": {"cell": {"a": 6.682}, "sites": [["Nb", "4a", 0, 0, 0], ["Ni", "16e", 0.6251, 0.6251, 0.6251], ["Au", "4c", 0.25, 0.25, 0.25]], "relaxed_in": "r²SCAN", "starting_structure": "a calculated one from the Alexandria database"}, "ground_state": {"method": "r²SCAN", "program": "dft", "energy_above_hull_meV_per_atom": 0, "magnetic_order": "none"}, "notes_on_the_results": {"notes": ["The mean ε₁ first rises through zero at 0.15 eV, but with an ε₂ of 239 that is too damped to count as a plasmon. The mean ε has no plasmon up to 24 eV.", "The mean ε₂ of the transitions between bands is already over 1 at 0.3 eV, the lowest energy that is looked at, so no onset is given.", "The absorption of a small sphere of it in water has no strong, clear peak between 0.5 and 5 eV, but rises to 79 μm² per μm³ by 5 eV. The sphere's plasmon needs ε₁ near −3.5 and a small ε₂."]}, "run_times": {"this_property": ["r²SCAN single point with independent-particle optics (6 atoms, 9×9×9 k-mesh, 50 empty bands): 6.3 min on 4 vCPUs (AMD EPYC)."]}}